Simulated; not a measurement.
{"formula": "NaCaSiO3(OH)", "space_group": "P2_1", "property": "point defect", "of": {"defect": "N on O's site", "site": ["O", "2a", 0.2885, 0.6928, 0.2884]}, "method": {"name": "HSE06 supercell at one k-point, with the atoms held where r²SCAN left them after a search in PBEsol, and corrected for its size", "program": "VASP 6.6.1, with our DFT code for the band gap and the permittivities, and pydefect 0.10.1 for the correction"}, "notes": ["Only the nearest neighbours are listed, so longer bonds may be left out.", "The remaining notes are on the crystal's structure and ground state.", "The gap in r²SCAN is typically 20 to 30% too narrow, by our tests."], "caution": "Some of these results are doubtful; see the notes after them.", "structure": {"cell": {"a": 5.4, "b": 7.033, "c": 5.453, "beta": 116.46}, "sites": [["Na", "2a", 0.1376, 0, 0.2572], ["Ca", "2a", 0.504, 0.2516, -0.007], ["H", "2a", 0.4603, 0.268, 0.4639], ["Si", "2a", 0.1566, 0.5116, 0.3737], ["O", "2a", 0.1755, 0.0024, 0.802], ["O", "2a", 0.2651, 0.5047, 0.7032], ["O", "2a", 0.2885, 0.6928, 0.2884], ["O", "2a", 0.2888, 0.315, 0.2948]], "relaxed_in": "r²SCAN", "starting_structure": "a measured one from the Crystallography Open Database"}, "values": {"host_band_gap_eV": 6.29, "stable_charges": [2, 1, -1], "further_charges_may_be_stable": true, "transition_levels": [{"charges": "+2/+1", "above_valence_band_eV": 0.94, "below_conduction_band_eV": 5.36}, {"charges": "+1/-1", "above_valence_band_eV": 2.3, "below_conduction_band_eV": 3.99}]}, "ground_state": {"method": "r²SCAN", "program": "our DFT code", "energy_above_hull_meV_per_atom": 0, "magnetic_order": "none"}, "notes_on_the_results": {"notes": ["Charges from +3 to −1 were calculated, in a supercell of 96 atoms whose images lie 9.8 Å apart. There, at one mean-value k-point, away from Γ, VASP relaxed 18 defect structures with PBEsol, and then, with r²SCAN, the best at each charge that the defect held. A relaxation stops, often at its first step in the second functional, once it is predicted to gain under 4 meV more in the first or 8 meV in the second, and that gain is counted. One that runs out of steps may have up to 50 meV left. The size correction (after Kumagai and Oba) uses a static permittivity of 6.8 to 12.1 by axis. Of three sites it is on the one that is lowest at a charge of −1, by 0.03 and 0.92 eV in PBEsol. Its other charges were started only there, and on another site its levels may differ. Of the four sites that O has, only three were calculated.", "VASP then ran HSE06 on five of the defect's structures and on the perfect cell, with the atoms held. Those are the states that were stable in r²SCAN or might become so, and the hybrid hasn't tested any other charge. The valence-band top is the perfect cell's highest level, moved by r²SCAN's step from its k-point to the true top, and the gap of 6.3 eV is HSE06's by our DFT code.", "As the Fermi level rises through the gap, the defect's charge goes from +2 to +1, then −1. (+2/+1) lies 0.94 eV above the valence-band top and 5.36 eV below the conduction-band bottom. (+1/−1) lies 2.30 eV above the valence-band top and 3.99 eV below the conduction-band bottom. It takes more than one electron at once, but there the charge 0 lies 0.03 eV higher, so near that a negative U isn't shown.", "Counting from the valence-band top, the study from r²SCAN's energies, in the same gap, has (+2/+1) at 0.90 eV; (+1/0) at 2.08 eV; (0/−1) at 2.31 eV.", "At a charge of −1, it has 1 H at 1.03 Å, 1 Si at 1.67 Å, 1 Ca at 2.34 Å and 1 Na at 2.35 Å, where O had 1 H at 1.52 Å, 1 Si at 1.63 Å, 1 Na at 2.29 Å and 1 Ca at 2.31 Å. At a charge of +1, it has 1 H at 1.03 Å, where O had 1 H at 1.52 Å, 1 Si at 1.63 Å, 1 Na at 2.29 Å and 1 Ca at 2.31 Å (of which 1 Na is now 2.54 Å away, 1 Ca is now 2.67 Å away and 1 Si is now 1.87 Å away), and lies 0.7 Å off the site, and one H atom has moved 1.6 Å off its site. At a charge of +2, with one unpaired electron and 66% of the atoms' spin on one N, it has 1 O at 1.41 Å and 1 Na at 2.46 Å, where O had 1 H at 1.52 Å, 1 Si at 1.63 Å, 1 Na at 2.29 Å and 1 Ca at 2.31 Å (of which 1 Ca is now 2.77 Å away, 1 H is now 1.98 Å away and 1 Si is now 1.88 Å away), and lies 0.8 Å off the site, and one H atom has moved 2.3 Å off its site.", "At a charge of +3, HSE06 leaves a force of 1.4 eV/Å, net of any in the perfect cell, on an atom of a localised state that misses being stable by 0.28 eV, so that state might gain up to some tenths of an eV by relaxing.", "In the study in r²SCAN, the last hole at a charge of +2 is bound hardly more deeply, if at all, than one that traps itself in the perfect crystal, which gains 1.17 eV with its self-interaction avoided. So it may belong or pass to the host, and that charge may not be stable. HSE06 often makes so wide a gap too narrow, by a few tenths of an eV or, in the widest, by over 2 eV, so levels may lie further from one edge or both than is given, and one just inside the true gap may be missed."], "on_the_method": {"known_error": "Only two deep acceptors' levels were checked, which were 0.06 and 0.13 eV deeper than measured."}}, "run_times": {"this_property": ["Our DFT code, r²SCAN single point (16 atoms, 48 k-points): 11 s on 4 vCPUs (Intel Xeon Platinum 8488C).", "Our DFT code, HSE06 single point with band energies (16 atoms, 32 k-points, bands at 1 k-point): 38 s on 16 vCPUs (AMD EPYC).", "Our DFT code, r²SCAN single point with band energies (16 atoms, 96 k-points, bands at 4 k-points): 22 s on 4 vCPUs (AMD EPYC).", "Our DFT code, r²SCAN DFPT Γ-point phonons, permittivity and Born charges with their ground state (16 atoms, 48 k-points, further k-points of its own for the field's response): 29 s on 16 vCPUs (AMD EPYC).", "pydefect, finite-size charge corrections, 23 runs: 2 to 4 s each on 4 vCPUs (AMD EPYC), summing to 50 s.", "Its runs, timed or not, include those on the perfect crystal, and the semilocal search for the defect's structures."]}}